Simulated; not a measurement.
{"formula": "URh2Si2", "space_group": "I4/mmm", "property": "optical response and colour of a metal", "method": {"name": "r²SCAN", "program": "dft", "known_error": "In our tests on 21 metals, its reflectance near 633 nm missed the measured one by 4 percentage points in the median, but by 19 to 28 in copper, TiN and AuAl₂, and in an earlier test by 38 in VN."}, "notes": ["The spectrum is that of independent particles, without local fields or spin–orbit coupling. The free electrons' damping isn't calculated, but taken as 0.1 eV. The transitions between bands are smeared by 0.1 eV, and their lifetimes, which would smooth peaks and dips, are left out.", "A reflectance is a flat surface's at normal incidence, and the colour is that of its mirror reflection in daylight. They and ε are means over polarisations. The film is free-standing and has that mean ε, and the sunlight is AM1.5G. The sphere is far smaller than the wavelength, and a value for a range is a mean over photon energy.", "These are the figures of the magnetic order that is given, and can change much with that order. The plasma energy and colour can be far off if the moments are false. Correlation, which makes the electrons of a narrow f band heavier, is left out, so the real plasma energies are probably lower. r²SCAN misplaces the f levels of uranium, so the transitions from or to them are unreliable.", "The lowest plasmon is taken as the first energy at which ε₁ rises through zero with an ε₂ under 2, or under 5 if that zero is sharp. The strongest peak of energy loss can lie far higher. Over 8 eV ε₁ often grazes zero, so the plasmon can be many eV wide, and another zero could have counted. Its energy hasn't been tested against measurement.", "The remaining notes are on the crystal's structure and ground state.", "A partly filled 5f shell has several states in r²SCAN, and a calculation can end in one that is up to 0.1 eV per atom above the lowest, with another gap and another ranking of the magnetic orders. In our tests, r²SCAN's volumes for metals with moments on uranium ran from 4% too small to 7% too large.", "DFT can miss strong correlation in the 5f bands of uranium, so the real states at the Fermi level may be quite different.", "r²SCAN can give a metal moments that are too large, or that the real one lacks, and can choose the wrong order."], "caution": "The crystal's structure or ground state is in some doubt; see the notes after the results.", "values": {"unscreened_plasma_energy_of_free_electrons_eV": 2.54, "least_unscreened_plasma_energy_over_polarisations_eV": 1.85, "polarisation_of_plasmon_and_onset": "across c", "lowest_plasmon_eV": 18.14, "interband_onset_eV": null, "reflectance_percent": {"450 nm": 46, "550 nm": 53, "633 nm": 57, "650 nm": 57}, "permittivity_at_633_nm": {"ε1": -1.7, "ε2": 22}, "interband_ε2": {"0.5 eV": 20, "0.75 eV": 29, "1 eV": 54, "1.25 eV": 39, "1.5 eV": 34, "2 eV": 21, "3 eV": 13, "5 eV": 9.1}, "plasmonic_quality_−ε1/ε2_at_633_nm": 0.08, "colour_CIELAB": {"L*": 78, "a*": 0, "b*": 7, "C*": 7}, "sunlight_absorbed_by_an_opaque_piece_percent": 43, "daylight_through_a_10_nm_film_percent": 25, "width_of_hyperbolic_range_eV": 0.0, "absorption_of_a_small_sphere_in_water_um2_per_um3": {"400 to 700 nm": 17, "700 to 1350 nm": 3.8}, "mean_interband_ε2_from_800_to_2500_nm": 37}, "structure": {"cell": {"a": 4.057, "c": 9.979}, "sites": [["U", "2a", 0, 0, 0], ["Rh", "4d", 0, 0.5, 0.25], ["Si", "4e", 0, 0, 0.3796]], "relaxed_in": "r²SCAN", "starting_structure": "a measured one from the Crystallography Open Database"}, "ground_state": {"method": "r²SCAN", "program": "dft", "energy_above_hull_meV_per_atom": 0, "magnetic_order": "antiferromagnetic"}, "notes_on_the_results": {"notes": ["The free electrons' plasma energy is 2.54 eV (2.8 across c and 1.9 along c). The plasmon is given for light polarised across c, where the crystal conducts best. That polarisation's ε₁ first rises through zero at 0.48 eV, but with an ε₂ of 31 that is too damped to count as a plasmon. The lowest zero that is sharp, or has little loss, is the plasmon at 18.14 eV.", "Up to 8 eV, the mean ε₂ of the transitions between bands has a local peak of 60 at 1.1 eV. For light polarised across c, the ε₂ of the transitions between bands is already over 1 at 0.3 eV, the lowest energy that is looked at, so no onset is given. A clear window, in which it stays under 1 just above the plasmon, is looked for only where the plasmon lies under 5 eV.", "At 633 nm, by axis, ε is 1.1 + 21i across c and −7.4 + 23i along c. Depending on the polarisation, it reflects 54% across c and 63% along c, a contrast of 9 points.", "The absorption of a small sphere of it in water has no strong, clear peak between 0.5 and 5 eV, but rises to 44 μm² per μm³ by 5 eV. The sphere's plasmon needs ε₁ near −3.5 and a small ε₂.", "From 1.20 eV to 3.16 eV, ε₁ is negative for one polarisation and positive for another, and that is the widest of several such stretches. But to count as hyperbolic it has to be larger in size than ε₂ in both, and no such range is 0.05 eV wide. Within that stretch it comes nearest at 2.72 eV, where ε is 3.4 + 14i across c and −3.2 + 9.1i along c.", "The remaining notes are on the crystal's structure and ground state.", "Learned potentials relaxed some other structures of this formula and put them higher, and DFT didn't calculate them, so one may still be lower.", "The ground state's moments on uranium are the spins alone, without the orbital moments that spin–orbit coupling brings. The real moments on uranium, and their order, may be quite different, and in many such metals they vanish."]}, "run_times": {"this_property": ["r²SCAN single point with independent-particle optics (10 atoms, 576 k-points, 94 empty bands, spin-polarised): 8.8 min on 16 vCPUs (AMD EPYC)."]}}